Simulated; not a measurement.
{"formula": "CaAu2O4", "space_group": "I4_1/a", "property": "infrared spectrum", "method": {"name": "r²SCAN, from the harmonic vibrations at Γ and the Born charges", "program": "dft", "known_error": "In our tests of r²SCAN on 200 measured infrared and Raman lines of 41 crystals, half of the frequencies were within 1.6% and nine in ten within 7%, soft ones worst, but no intensity was compared with a measurement."}, "notes": ["By symmetry, the optical modes are 3Ag + 4Bg + 4Eg, seen in Raman spectra alone; 6Au + 6Eu, seen in infrared spectra alone; and 6Bu, seen in neither.", "The lines are at their harmonic, transverse frequencies. Stability away from Γ wasn't calculated. Only some are described one by one, mostly the strongest. Intensities are areas, averaged over directions and for a mole of the formula as it's written. A relative one has the largest as 100, and is null where symmetry forbids the line. Brackets give the direction of the field that is absorbed. Only the main shares of the kinetic energy are given. A line with no motion named may still stretch bonds.", "The values leave out spin–orbit coupling.", "The remaining notes are on the crystal's structure and ground state.", "The measured crystal that matches it was made under high pressure, and may be only metastable at normal pressure.", "In our tests on compounds of Rh, Ir, Pd, Pt or Au with oxygen or a halogen, the gap in r²SCAN was typically 30 to 50% narrower than HSE06's, which may itself be too wide.", "With spin–orbit coupling a gap in r²SCAN is usually too narrow, so it needn't be nearer the real one than the gap without."], "values": {"infrared_active_lines": 12, "strongest_line_cm-1": 608, "its_intensity_km_per_mol": 1076, "total_intensity_km_per_mol": 3113, "highest_polar_longitudinal_frequency_cm-1": 675, "lines": [{"frequency_cm-1": 107, "symmetry": "Bu", "relative_intensity": null, "raman_active": false, "kinetic_energy": "Au 90%"}, {"frequency_cm-1": 155, "symmetry": "Au (∥ c)", "relative_intensity": 8, "raman_active": false, "kinetic_energy": "Ca 78%, Au 21%"}, {"frequency_cm-1": 163, "symmetry": "Eu (⊥ c)", "relative_intensity": 11, "raman_active": false, "kinetic_energy": "Au 61%, Ca 36%"}, {"frequency_cm-1": 208, "symmetry": "Eu (⊥ c)", "relative_intensity": 15, "raman_active": false, "kinetic_energy": "Ca 51%, Au 44%"}, {"frequency_cm-1": 353, "symmetry": "Eu (⊥ c)", "relative_intensity": 26, "raman_active": false, "kinetic_energy": "O 93%"}, {"frequency_cm-1": 359, "symmetry": "Au (∥ c)", "relative_intensity": 6, "raman_active": false, "kinetic_energy": "O 95%"}, {"frequency_cm-1": 543, "symmetry": "Eu (⊥ c)", "relative_intensity": 53, "raman_active": false, "kinetic_energy": "O 89%", "motion": "stretches Au–O"}, {"frequency_cm-1": 608, "symmetry": "Au (∥ c)", "relative_intensity": 100, "raman_active": false, "kinetic_energy": "O 90%", "motion": "stretches Au–O"}, {"frequency_cm-1": 611, "symmetry": "Eu (⊥ c)", "relative_intensity": 68, "raman_active": false, "kinetic_energy": "O 91%", "motion": "stretches Au–O"}, {"frequency_cm-1": 625, "symmetry": "Bg", "relative_intensity": null, "raman_active": true, "kinetic_energy": "O 100%", "motion": "stretches Au–O"}], "all_absorbing_lines_cm-1": [123, 126, 146, 155, 163, 208, 353, 359, 543, 569, 608, 611], "their_relative_intensities": [0, 1, 0, 8, 11, 15, 26, 6, 53, 0, 100, 68]}, "structure": {"origin_choice": 2, "cell": {"a": 6.012, "c": 10.069}, "sites": [["Ca", "4a", 0, 0.25, 0.125], ["Au", "8d", 0, 0, 0.5], ["O", "16f", 0.1564, 0.0445, 0.3256]], "relaxed_in": "r²SCAN", "starting_structure": "a measured one from the Crystallography Open Database"}, "ground_state": {"method": "r²SCAN", "program": "dft", "energy_above_hull_meV_per_atom": 0, "magnetic_order": "none"}, "notes_on_the_results": {"notes": ["The Born charges, as means over directions and each element's atoms, are 2.64 for Ca, 2.03 for Au and −1.68 for O."]}, "run_times": {"this_property": ["r²SCAN DFPT Γ-point phonons, permittivity and Born charges with their ground state (14 atoms, 75 k-points, 144-point k-mesh for the field's response in a reduced basis): 9.4 min on 16 vCPUs (Intel Xeon)."]}}